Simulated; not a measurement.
{"material": "amorphous SiO₂/largely crystalline HfO₂ with an oxide layer of 50% Mg and 50% Sc", "family": "dipole layers between amorphous silica and largely crystalline hafnia", "design": {"dopant": "Sc", "codopant": "Mg", "share": 50}, "added_cations_1e14_per_cm2": {"Mg": 3.63, "Sc": 3.63}, "method": "Learned potentials made this structure. NEP89 quenched the two films, and PET-MAD relaxed them, and then, with every mass set to 25 u, melted the middle of the stack at 5000 K, held it at 3200 K for 4.5 ps, cooled it to 1400 K in 9 ps and then to 100 K, and relaxed it. r²SCAN at 500 eV (PAW, Γ point, dipole correction) then relaxed it for up to 12 steps, towards 0.12 eV/Å. Atoms tagged 0 stayed where the potentials put them, and those tagged 2 moved as one body. The undoped stacks' and crystalline oxides' values were calculated beforehand in the DFT code, with the same PAW files. A threshold shift is the vacuum step of a blank, which is the same stack with a layer of HfO₂, less this stack's.", "check_against_measurements": "This method missed its check: for six elements, differences between mean shifts were 0.32 V off, where 0.25 was allowed and predicting no change gives 0.44. That supports a large change's direction, and not its size. The other quantities are unchecked. Measured with Sc alone, in other stacks: −0.05 V for a whole film of its oxide, with fixed charge taken out (Adachi et al., ECS Transactions 11(4), 157, 2007).", "limits": "There is no silicon channel, gate metal or fixed charge, and the layer was put at the interface by hand. The potentials have no explicit long-range electrostatics. PET-MAD's energies favour large dipoles more than r²SCAN's do, so it probably exaggerates differences between layers. The slab's free faces can set its gap. The melt's height is fixed by an assumed volume for each oxide, which the added thickness mostly repeats.", "note": "This is one small glass. Its step scatters from glass to glass by 0.6 to 1.2 V, depending on the layer, so only the mean of many is a prediction. A state's shares are as the DFT code divides it among the atoms, and another division would give other shares.", "zero_of_the_shifts": "The blank only adds HfO₂ to HfO₂, which should shift nothing, yet its vacuum step lies 0.26 ± 0.05 V from that of the stack with no layer, for an unknown cause. So the zero of these shifts is unsure by about that much, and those from the blank were mostly more negative than the measured ones.", "threshold_shift_of_all_cells_V": {"mean": -0.277, "standard_error": 0.072, "cells": 128, "mean_from_the_stack_with_no_layer": -0.012}, "r2SCAN": {"vacuum_step_hafnia_less_silica_eV": -1.101, "slab_gap_eV": 4.406, "highest_filled_state_shares": {"Si": 0.01, "O": 0.94, "Hf": 0.02, "Sc": 0.03, "Mg": 0.01}, "lowest_empty_state_shares": {"Si": 0.0, "O": 0.4, "Hf": 0.6, "Sc": 0.0, "Mg": 0.0}, "threshold_shift_V": -0.526, "largest_force_left_eV_per_angstrom": 0.099, "dopants": {"Mg": {"effective_coordination_number": 4.59, "oxygen_bond_angstrom": 2.023, "share_of_its_oxygens_on_Si": 0.41, "share_of_its_oxygens_on_Hf": 0.53}, "Sc": {"effective_coordination_number": 4.54, "oxygen_bond_angstrom": 2.051, "share_of_its_oxygens_on_Si": 0.38, "share_of_its_oxygens_on_Hf": 0.56}}, "Si_O_Si_bridges": 43, "oxygens_on_one_Si": 10, "O_O_bonds": 0}, "structure_from_the_learned_potentials": {"cell_angstrom": [10.5, 10.5, 28.0], "elements": "Si Si O O Si O O Si O Si Si Si O O O O Si Si O O O O Si O O O O O Si O Si O O O O O Si O Si O Si O O O O O O O O O Si O Si Si Si Si O Si O O O O O Si Si O O O O O O Si O O O O O O Hf O O O O O Hf O O Hf O Hf O O Hf O O O Hf Hf O Hf Hf O O Hf O O O O Hf Hf O Hf Hf Hf O O O O Hf O O O O O O O Hf O Hf Hf O O Hf O O O O Hf Hf Hf O Hf O O O O Sc Sc O Mg Mg O O Mg O O Sc Sc O O O Mg", "tags": "100111101110010111010010101001011010100111000111111010001110000100111010112212212112222221111121121222211212222121211112221111112122212121211122111111111111111111", "positions_angstrom": [[4.66, 5.223, 13.831], [10.06, 7.42, 6.246], [2.42, 7.739, 7.385], [3.661, 8.0, 9.633], [1.21, 9.397, 14.452], [0.734, 3.461, 9.495], [6.06, 5.566, 10.034], [6.4, 3.985, 6.793], [5.368, 10.262, 10.326], [1.889, 3.895, 13.717], [8.174, 2.381, 11.499], [7.18, 6.887, 5.94], [9.618, 8.591, 7.298], [4.537, 0.986, 12.498], [2.889, 2.609, 8.309], [0.704, 9.725, 10.152], [0.378, 3.704, 11.067], [7.42, 4.815, 9.542], [6.654, 5.325, 5.85], [10.368, 5.205, 11.409], [2.307, 5.9, 5.589], [6.117, 7.909, 5.209], [4.846, 5.09, 10.988], [0.992, 3.598, 6.783], [4.037, 4.097, 10.007], [8.722, 7.001, 5.38], [9.676, 7.842, 11.245], [6.251, 1.048, 8.356], [8.091, 9.01, 7.663], [5.212, 4.474, 12.454], [3.432, 8.661, 8.235], [2.756, 0.687, 10.507], [2.836, 9.64, 14.465], [0.709, 1.144, 8.23], [7.576, 3.582, 10.586], [4.889, 4.062, 7.362], [9.15, 6.291, 11.283], [2.571, 5.163, 8.063], [4.986, 8.916, 5.834], [1.694, 7.584, 11.387], [1.696, 0.212, 9.298], [0.62, 9.438, 12.898], [0.806, 8.001, 5.342], [0.138, 6.085, 7.007], [6.625, 2.439, 6.212], [6.58, 9.408, 13.632], [7.631, 1.029, 10.751], [8.18, 6.104, 12.553], [3.03, 5.05, 13.9], [8.549, 5.938, 9.802], [3.267, 7.742, 11.153], [2.778, 10.134, 8.228], [0.523, 8.705, 11.439], [1.266, 2.675, 8.118], [3.678, 4.028, 8.429], [6.469, 0.862, 6.732], [3.954, 6.346, 11.455], [4.085, 0.059, 11.263], [7.738, 2.23, 13.051], [7.447, 4.266, 7.992], [7.717, 10.283, 6.676], [4.834, 8.659, 7.441], [3.55, 8.438, 5.148], [6.761, 0.219, 9.656], [1.484, 5.181, 6.837], [7.299, 7.582, 7.426], [1.588, 3.551, 12.155], [7.712, 9.494, 9.161], [9.789, 2.555, 11.456], [5.354, 0.035, 5.807], [3.739, 9.086, 11.917], [2.321, 7.546, 5.77], [10.202, 7.947, 18.338], [7.533, 2.575, 17.14], [3.65, 4.306, 22.801], [6.095, 7.8, 22.849], [7.785, 0.854, 19.207], [6.415, 6.048, 21.037], [7.532, 0.8, 21.317], [2.549, 2.592, 14.406], [3.694, 6.045, 20.841], [0.964, 7.964, 15.178], [3.498, 7.577, 16.813], [8.949, 9.548, 20.84], [7.532, 4.299, 21.323], [8.903, 7.8, 22.798], [3.649, 0.801, 22.792], [2.284, 7.797, 21.318], [6.09, 0.796, 22.842], [0.798, 4.221, 16.837], [4.912, 0.768, 18.725], [10.132, 2.47, 16.696], [8.964, 9.552, 18.798], [10.254, 5.974, 16.68], [8.897, 0.802, 22.793], [5.013, 9.63, 16.902], [1.367, 7.551, 17.098], [10.197, 6.048, 22.426], [7.613, 9.47, 17.333], [2.284, 4.299, 21.323], [4.948, 9.546, 22.42], [6.414, 2.55, 21.034], [1.169, 9.549, 21.039], [6.64, 4.442, 16.785], [1.981, 9.594, 17.318], [6.094, 4.295, 22.852], [7.746, 6.153, 17.243], [8.942, 2.553, 20.84], [4.946, 6.047, 22.428], [2.28, 0.8, 21.321], [3.693, 2.556, 20.842], [9.142, 6.027, 18.63], [7.535, 7.798, 21.322], [3.659, 2.44, 18.779], [1.164, 6.048, 21.031], [10.194, 0.643, 18.487], [2.332, 2.612, 17.098], [7.804, 7.74, 19.243], [8.923, 2.544, 18.639], [8.901, 4.306, 22.798], [3.696, 9.546, 20.836], [1.163, 2.549, 21.031], [2.4, 0.853, 19.11], [2.368, 7.759, 19.161], [2.973, 4.292, 19.268], [10.311, 4.237, 18.62], [1.101, 0.891, 17.129], [6.322, 7.81, 15.705], [10.196, 9.547, 22.428], [3.658, 6.175, 18.679], [0.845, 7.796, 22.848], [0.84, 0.8, 22.85], [4.946, 2.548, 22.427], [5.376, 5.738, 17.768], [0.844, 4.296, 22.849], [7.805, 4.291, 19.107], [3.653, 7.799, 22.791], [3.688, 9.499, 18.558], [10.194, 2.549, 22.425], [6.363, 7.685, 17.699], [4.932, 7.942, 19.068], [6.066, 0.969, 17.012], [6.42, 9.547, 21.029], [8.943, 6.05, 20.84], [7.518, 0.761, 15.356], [4.956, 1.321, 15.264], [6.332, 0.855, 13.655], [9.341, 5.852, 14.725], [8.706, 7.656, 14.569], [3.386, 0.926, 14.039], [8.589, 2.449, 15.265], [0.61, 4.394, 14.645], [0.52, 0.122, 15.311], [3.955, 3.026, 15.74], [5.019, 6.788, 13.854], [8.108, 4.4, 15.312], [4.402, 8.352, 15.261], [7.791, 9.203, 15.282], [5.247, 4.427, 15.149], [5.083, 2.945, 17.38], [2.169, 5.62, 17.313], [6.926, 7.374, 13.492]]}, "structure_after_r2SCAN": {"cell_angstrom": [10.5, 10.5, 28.0], "elements": "Si Si O O Si O O Si O Si Si Si O O O O Si Si O O O O Si O O O O O Si O Si O O O O O Si O Si O Si O O O O O O O O O Si O Si Si Si Si O Si O O O O O Si Si O O O O O O Si O O O O O O Hf O O O O O Hf O O Hf O Hf O O Hf O O O Hf Hf O Hf Hf O O Hf O O O O Hf Hf O Hf Hf Hf O O O O Hf O O O O O O O Hf O Hf Hf O O Hf O O O O Hf Hf Hf O Hf O O O O Sc Sc O Mg Mg O O Mg O O Sc Sc O O O Mg", "tags": "100111101110010111010010101001011010100111000111111010001110000100111010112212212112222221111121121222211212222121211112221111112122212121211122111111111111111111", "positions_angstrom": [[4.611, 5.278, 13.714], [10.06, 7.42, 6.246], [2.42, 7.739, 7.385], [3.64, 7.983, 9.617], [1.14, 9.457, 14.274], [0.7, 3.508, 9.425], [6.035, 5.612, 9.976], [6.4, 3.985, 6.793], [5.307, 10.175, 10.228], [1.858, 3.932, 13.566], [8.143, 2.404, 11.438], [7.18, 6.887, 5.94], [9.618, 8.591, 7.298], [4.528, 0.996, 12.35], [2.889, 2.609, 8.309], [0.637, 9.662, 10.017], [0.336, 3.71, 10.988], [7.391, 4.837, 9.515], [6.654, 5.325, 5.85], [10.317, 5.196, 11.376], [2.307, 5.9, 5.589], [6.117, 7.909, 5.209], [4.839, 5.084, 10.93], [0.992, 3.598, 6.783], [4.085, 4.029, 9.982], [8.722, 7.001, 5.38], [9.625, 7.83, 11.187], [6.251, 1.048, 8.356], [8.091, 9.01, 7.663], [5.221, 4.49, 12.388], [3.432, 8.661, 8.235], [2.684, 0.615, 10.504], [2.753, 9.753, 14.306], [0.709, 1.144, 8.23], [7.515, 3.593, 10.543], [4.889, 4.062, 7.362], [9.108, 6.285, 11.217], [2.571, 5.163, 8.063], [4.986, 8.916, 5.834], [1.645, 7.588, 11.349], [1.658, 0.181, 9.264], [0.551, 9.531, 12.73], [0.806, 8.001, 5.342], [0.138, 6.085, 7.007], [6.625, 2.439, 6.212], [6.546, 9.442, 13.415], [7.5, 1.029, 10.798], [8.104, 6.083, 12.446], [2.982, 5.098, 13.739], [8.543, 5.935, 9.728], [3.222, 7.706, 11.124], [2.778, 10.134, 8.228], [0.466, 8.701, 11.337], [1.266, 2.675, 8.118], [3.678, 4.028, 8.429], [6.469, 0.862, 6.732], [3.841, 6.266, 11.352], [4.051, -0.005, 11.195], [7.761, 2.314, 12.997], [7.447, 4.266, 7.992], [7.717, 10.283, 6.676], [4.834, 8.659, 7.441], [3.55, 8.438, 5.148], [6.716, 0.192, 9.649], [1.484, 5.181, 6.837], [7.299, 7.582, 7.426], [1.576, 3.541, 12.016], [7.717, 9.505, 9.162], [9.753, 2.537, 11.318], [5.354, 0.035, 5.807], [3.739, 9.033, 11.893], [2.321, 7.546, 5.77], [10.138, 7.99, 18.078], [7.514, 2.575, 16.876], [3.566, 4.335, 22.524], [6.011, 7.829, 22.572], [7.691, 0.886, 18.922], [6.331, 6.077, 20.76], [7.448, 0.829, 21.04], [2.524, 2.643, 14.26], [3.61, 6.074, 20.564], [0.938, 7.987, 14.93], [3.46, 7.628, 16.57], [8.865, 9.577, 20.563], [7.448, 4.328, 21.046], [8.819, 7.83, 22.521], [3.565, 0.83, 22.515], [2.199, 7.826, 21.042], [6.006, 0.825, 22.565], [0.766, 4.243, 16.633], [4.829, 0.772, 18.49], [10.104, 2.501, 16.466], [8.905, 9.575, 18.538], [10.235, 6.008, 16.47], [8.812, 0.831, 22.516], [4.954, 9.676, 16.64], [1.319, 7.566, 16.848], [10.113, 6.077, 22.149], [7.548, 9.504, 17.091], [2.2, 4.328, 21.046], [4.864, 9.575, 22.143], [6.33, 2.579, 20.758], [1.085, 9.578, 20.762], [6.644, 4.468, 16.636], [1.901, 9.61, 17.071], [6.01, 4.324, 22.575], [7.723, 6.226, 16.983], [8.858, 2.582, 20.564], [4.862, 6.076, 22.151], [2.196, 0.829, 21.044], [3.609, 2.585, 20.565], [9.096, 6.081, 18.372], [7.451, 7.827, 21.045], [3.603, 2.464, 18.53], [1.08, 6.077, 20.754], [10.121, 0.675, 18.253], [2.294, 2.634, 16.869], [7.739, 7.776, 18.985], [8.874, 2.558, 18.37], [8.817, 4.335, 22.521], [3.612, 9.575, 20.559], [1.079, 2.578, 20.754], [2.317, 0.884, 18.844], [2.296, 7.766, 18.885], [2.876, 4.317, 18.994], [10.236, 4.273, 18.387], [1.047, 0.92, 16.918], [6.275, 7.849, 15.461], [10.112, 9.576, 22.151], [3.606, 6.195, 18.41], [0.761, 7.825, 22.571], [0.755, 0.829, 22.573], [4.861, 2.578, 22.15], [5.348, 5.777, 17.562], [0.76, 4.325, 22.572], [7.708, 4.321, 18.79], [3.568, 7.828, 22.514], [3.626, 9.515, 18.282], [10.11, 2.578, 22.148], [6.306, 7.712, 17.447], [4.865, 7.98, 18.809], [6.051, 0.98, 16.827], [6.335, 9.576, 20.752], [8.858, 6.079, 20.563], [7.49, 0.766, 15.146], [4.952, 1.388, 15.066], [6.32, 0.889, 13.475], [9.302, 5.886, 14.545], [8.695, 7.698, 14.364], [3.371, 1.001, 13.876], [8.547, 2.485, 15.011], [0.557, 4.418, 14.451], [0.378, 0.129, 15.136], [3.952, 3.072, 15.574], [4.945, 6.845, 13.657], [8.074, 4.441, 15.14], [4.35, 8.432, 15.025], [7.767, 9.242, 15.053], [5.196, 4.513, 15.03], [5.076, 2.975, 17.213], [2.157, 5.642, 17.014], [6.865, 7.396, 13.342]]}, "run_times": ["melt and quench of 2 cells with the learned potential PET-MAD, 64 runs (162 atoms): 2,001 to 4,975 s each on 4 vCPUs (AMD EPYC, Intel Xeon).", "r²SCAN relaxation, 128 runs (162 atoms): 108 to 693 s each on 16 vCPUs (AMD EPYC, Intel Xeon).", "HSE06 single point, 4 runs (162 atoms): 415 to 692 s each on 16 vCPUs (AMD EPYC)."]}